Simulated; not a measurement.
{"formula": "YIrGe2", "space_group": "Immm", "property": "pair of antisites", "of": {"defect": "Ge and Ir on each other's sites", "charge": 0}, "method": {"name": "r²SCAN supercell, relaxed in a fixed cell", "program": "dft", "known_error": "It wasn't checked against measurement; in our tests larger cells changed it by up to 0.52 eV, and may change it by more where the two atoms aren't neighbours or leave their sites."}, "notes": ["Two nearby atoms of unlike elements, from among Ge, Ir and Y, were exchanged in a supercell of 48 atoms that repeats every 9.4 Å, and all atoms were relaxed in the fixed cell.", "An element's sites are numbered in the order in which the structure lists them.", "The values leave out spin–orbit coupling."], "values": {"energy_to_exchange_two_nearby_atoms_eV": 2.15}, "structure": {"cell": {"a": 4.267, "b": 8.836, "c": 16.075}, "sites": [["Y", "4g", 0, 0.2396, 0], ["Y", "4i", 0, 0, 0.2058], ["Ir", "8l", 0, 0.2485, 0.3546], ["Ge", "4i", 0, 0, 0.4224], ["Ge", "4j", 0.5, 0, 0.0767], ["Ge", "8l", 0, 0.346, 0.201]], "relaxed_in": "r²SCAN", "starting_structure": "a calculated one from the Materials Project"}, "ground_state": {"method": "r²SCAN", "program": "dft", "energy_above_hull_meV_per_atom": 0, "magnetic_order": "none"}, "notes_on_the_results": {"notes": ["The cheapest pair that stays exchanged is Ge1–Ir (2.45 Å), whose exchange takes 2.15 eV.", "The mean distance to the atoms that were nearest to each site goes from 2.47 to 2.51 Å with Ir on Ge1's site (2 Ge and 1 Ir, which end at 2.40 to 2.72 Å) and from 2.49 to 2.59 Å with Ge on Ir's site (1 Ir and 4 Ge, which end at 2.41 to 2.91 Å).", "A learned potential (PET-OMat) gave DFT its first guesses, and found no other low minimum by pushing the atoms around this pair, leaving aside any in which it goes back. Also relaxed: Ge2–Ir (2.48 Å), 0.27 eV higher; Ge3–Ir (2.46 Å), 0.57 eV higher; Ge3–Ir (2.61 Å), 1.13 eV higher; Ir–Y1 (5.50 Å), 2.76 eV higher; Ir–Y1 (5.37 Å), 2.87 eV higher. Part of that comparison is only on the relaxation's coarser k-points. Ir–Y1 (3.17 Å), Ir–Y2 (3.25 Å), Ge2–Y1 (3.25 Å), another Ge2–Y1 (3.25 Å) and a third Ge2–Y1 (3.25 Å) don't count, since on relaxing one of the two atoms goes back to its own site. Further pairs were relaxed only with that potential, which puts Ge3–Y1 (3.37 Å), Ge1–Y1 (3.38 Å), Ge3–Y2 (2.94 Å) and 6 more higher, though it can misrank them."]}, "run_times": {"this_property": ["The learned potential PET-OMat, relaxations of a supercell with an antisite pair, 2 runs (48 atoms): 62 s (6 defect positions) and 68 s (14 defect positions) on 16 vCPUs (AMD EPYC).", "r²SCAN relaxation in a fixed cell, 12 runs (48 atoms, 3×3×3 k-mesh): from 75 s (5 steps) to 4.6 min (24 steps) on 16 vCPUs (AMD EPYC), summing to 27 min.", "r²SCAN single point, 24 runs: from 77 s (16 atoms, 480 k-points) to 3.5 min (48 atoms, 160 k-points) on 16 vCPUs, summing to 50 min.", "r²SCAN single point (16 atoms, 81 k-points): 28 s on 4 vCPUs (AMD EPYC).", "Together these used 21 vCPU-hours.", "Its runs, timed or not, include those on the perfect crystal."]}}